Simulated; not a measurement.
{"material": "amorphous SiO₂/largely crystalline HfO₂ with an oxide layer of 50% Lu and 50% Yb", "family": "dipole layers between amorphous silica and largely crystalline hafnia", "design": {"dopant": "Lu", "codopant": "Yb", "share": 50}, "added_cations_1e14_per_cm2": {"Lu": 3.63, "Yb": 3.63}, "method": "Learned potentials made this structure. NEP89 quenched the two films, and PET-MAD relaxed them, and then, with every mass set to 25 u, melted the middle of the stack at 5000 K, held it at 3200 K for 4.5 ps, cooled it to 1400 K in 9 ps and then to 100 K, and relaxed it. r²SCAN in VASP at 420 eV (PAW, Γ point, dipole correction) then relaxed it for up to 12 steps, towards 0.12 eV/Å. Atoms tagged 0 stayed where the potentials put them, and those tagged 2 moved as one body. A threshold shift is the vacuum step of a blank, which is the same stack with a layer of HfO₂, less this stack's. The learned potential is poor for open 4f shells, so it melted Lu in place of Yb, and only the DFT relaxation tells the two apart. There Yb is trivalent, with its 4f electrons held in the core, so their levels are left out of the gap. Our DFT code has no PAW file of Eu, Gd or Yb with 4f in the core, so VASP calculated these cells. The undoped ones are our DFT code's.", "check_against_measurements": "This method missed its check: for six elements, differences between mean shifts were 0.32 V off, where 0.25 was allowed and predicting no change gives 0.44. That supports a large change's direction, and not its size. The other quantities are unchecked. No measured shift was compared for Lu. No measured shift was compared for Yb.", "limits": "There is no silicon channel, gate metal or fixed charge, and the layer was put at the interface by hand. The potentials have no explicit long-range electrostatics. PET-MAD's energies favour large dipoles more than r²SCAN's do, so it probably exaggerates differences between layers. The slab's free faces can set its gap. The melt's height is fixed by an assumed volume for each oxide, which the added thickness mostly repeats.", "note": "This is one small glass. Its step scatters from glass to glass by 0.6 to 1.2 V, depending on the layer, so only the mean of many is a prediction. A state's shares are of its weight inside VASP's PAW spheres, and another division would give other shares.", "zero_of_the_shifts": "The blank only adds HfO₂ to HfO₂, which should shift nothing, yet its vacuum step lies 0.26 ± 0.05 V from that of the stack with no layer, for an unknown cause. So the zero of these shifts is unsure by about that much, and those from the blank were mostly more negative than the measured ones.", "threshold_shift_of_all_cells_V": {"mean": -0.288, "standard_error": 0.083, "cells": 128, "mean_from_the_stack_with_no_layer": -0.023}, "r2SCAN": {"vacuum_step_hafnia_less_silica_eV": -0.28, "slab_gap_eV": 4.109, "highest_filled_state_shares": {"O": 0.91, "Si": 0.0, "Hf": 0.03, "Lu": 0.02, "Yb": 0.04}, "lowest_empty_state_shares": {"O": 0.57, "Si": 0.36, "Hf": 0.0, "Lu": 0.01, "Yb": 0.06}, "threshold_shift_V": -0.736, "largest_force_left_eV_per_angstrom": 0.103, "dopants": {"Lu": {"effective_coordination_number": 5.37, "oxygen_bond_angstrom": 2.185, "share_of_its_oxygens_on_Si": 0.5, "share_of_its_oxygens_on_Hf": 0.61}, "Yb": {"effective_coordination_number": 5.71, "oxygen_bond_angstrom": 2.224, "share_of_its_oxygens_on_Si": 0.52, "share_of_its_oxygens_on_Hf": 0.61}}, "Si_O_Si_bridges": 38, "oxygens_on_one_Si": 20, "O_O_bonds": 0}, "structure_from_the_learned_potentials": {"cell_angstrom": [10.5, 10.5, 29.0], "elements": "O Si O O O Si Si Si Si O O Si O O O O Si O O O O O O Si O Si O O O O O Si O O O O Si O O Si O O Si O Si Si O O O Si Si Si Si O Si Si O Si O O O Si Si O O O O O O O O O O Hf O O O Hf Hf Hf O O O Hf O O O O Hf Hf Hf Hf O Hf Hf O O O O O Hf Hf O O O Hf Hf Hf O O O O O O O Hf O O O O O O O Hf O O Hf Hf Hf O O Hf O O O O Hf O O O O O O Hf Lu O O Yb O O O O Yb O Yb O Lu Lu O Lu Yb O O O", "tags": "10011101111111000001100011010111011110101011100001010001110100000111000122221112212121111111212211222121222122221112111221121212211122112211221211111111111111111111", "positions_angstrom": [[4.67, 5.118, 15.499], [4.524, 10.298, 5.765], [1.972, 4.996, 6.311], [3.777, 10.398, 10.091], [9.473, 4.573, 11.521], [8.335, 0.774, 13.673], [3.104, 3.962, 6.881], [8.468, 5.834, 11.24], [5.268, 9.876, 10.75], [0.762, 8.145, 10.503], [7.86, 6.813, 12.351], [0.999, 7.825, 12.098], [2.401, 6.926, 14.971], [7.583, 2.647, 10.009], [4.598, 0.019, 7.403], [3.506, 0.895, 5.102], [0.924, 6.164, 6.776], [7.426, 4.479, 6.158], [9.435, 8.549, 8.475], [1.858, 9.335, 20.19], [5.435, 8.998, 12.059], [1.912, 10.171, 6.707], [0.801, 6.593, 8.345], [9.848, 1.529, 6.109], [0.175, 8.723, 13.158], [5.226, 4.471, 14.035], [3.828, 8.836, 5.541], [6.223, 0.665, 10.783], [4.62, 3.964, 6.214], [5.81, 2.531, 16.493], [1.606, 4.734, 10.536], [10.324, 7.508, 9.34], [3.237, 8.404, 8.06], [3.905, 6.275, 10.273], [0.988, 3.662, 12.96], [0.51, 6.295, 12.422], [3.102, 7.965, 13.965], [7.57, 10.186, 7.358], [5.221, 0.425, 14.965], [2.565, 8.672, 6.585], [8.431, 1.2, 12.102], [9.697, 3.078, 6.516], [5.838, 1.923, 15.007], [2.865, 9.485, 14.428], [0.569, 4.739, 11.904], [2.15, 1.126, 5.985], [9.974, 0.565, 7.422], [9.91, 5.659, 6.392], [6.497, 2.114, 6.745], [2.898, 5.235, 9.75], [7.138, 0.727, 6.175], [7.739, 1.179, 10.66], [8.919, 4.444, 6.864], [8.658, 4.427, 8.482], [4.135, 9.626, 8.688], [7.345, 4.087, 9.376], [5.488, 8.937, 9.394], [10.488, 5.11, 16.742], [6.092, 4.233, 8.36], [2.582, 7.845, 12.406], [2.488, 2.455, 6.881], [8.942, 10.105, 8.24], [6.124, 3.7, 6.817], [1.508, 7.546, 6.102], [8.492, 1.073, 5.33], [7.098, 5.203, 10.546], [8.649, 0.236, 9.699], [9.208, 6.637, 10.055], [3.309, 4.565, 8.346], [6.03, 0.002, 5.229], [0.724, 1.404, 5.252], [4.575, 5.104, 12.729], [3.59, 2.786, 22.08], [5.34, 3.902, 22.362], [0.093, 5.312, 21.88], [5.333, 5.273, 23.83], [8.974, 6.642, 19.355], [6.996, 0.115, 19.784], [1.87, 8.163, 18.378], [7.093, 1.319, 23.471], [7.09, 0.062, 21.889], [9.521, 8.823, 15.913], [1.839, 0.023, 23.843], [5.405, 2.774, 18.475], [7.087, 8.036, 22.072], [3.648, 9.415, 18.385], [7.113, 7.502, 15.206], [8.816, 9.919, 20.325], [8.78, 8.012, 17.605], [3.582, 0.317, 19.818], [5.385, 8.172, 18.356], [0.158, 5.572, 19.842], [3.578, 5.313, 21.88], [7.131, 5.57, 19.643], [8.844, 3.901, 22.364], [8.837, 5.276, 23.831], [1.856, 6.67, 19.944], [5.277, 1.398, 20.023], [8.845, 0.023, 23.841], [5.34, 0.024, 23.844], [5.338, 9.154, 22.371], [3.603, 5.494, 19.733], [3.587, 0.062, 21.887], [6.983, 4.294, 18.084], [0.092, 2.786, 22.082], [3.584, 6.564, 23.465], [1.84, 3.903, 22.368], [0.171, 0.03, 19.755], [0.092, 0.064, 21.883], [0.086, 8.038, 22.075], [5.344, 2.466, 23.891], [1.832, 7.716, 23.895], [6.913, 6.828, 17.85], [10.386, 8.838, 18.58], [5.395, 9.337, 20.186], [3.591, 1.317, 23.471], [3.53, 4.256, 18.08], [7.21, 9.287, 18.222], [5.338, 6.656, 19.838], [1.843, 2.466, 23.898], [5.338, 7.714, 23.893], [1.851, 4.132, 20.216], [7.251, 1.695, 18.625], [7.085, 6.566, 23.46], [7.361, 1.794, 14.453], [7.083, 5.312, 21.876], [2.976, 5.663, 16.398], [8.838, 9.154, 22.367], [0.092, 1.315, 23.471], [5.056, 8.794, 16.403], [9.498, 3.757, 16.163], [5.878, 8.965, 14.619], [7.094, 2.787, 22.077], [8.834, 7.716, 23.892], [1.715, 1.343, 15.711], [5.31, 4.129, 20.142], [1.836, 9.154, 22.368], [3.586, 8.037, 22.081], [1.866, 1.33, 19.996], [0.098, 4.316, 18.25], [1.837, 5.274, 23.842], [8.841, 2.467, 23.898], [8.807, 4.171, 20.199], [0.086, 6.568, 23.465], [0.467, 2.755, 14.786], [4.91, 2.865, 14.07], [10.325, 1.515, 18.47], [7.098, 5.43, 16.108], [7.752, 9.734, 13.833], [4.677, 7.551, 13.854], [9.218, 6.183, 16.407], [0.999, 6.412, 17.434], [8.828, 2.99, 18.183], [3.604, 6.873, 17.948], [5.368, 6.749, 11.808], [3.666, 1.573, 18.06], [1.792, 2.748, 18.464], [0.714, 9.942, 15.07], [1.735, 9.321, 16.795], [8.864, 7.83, 14.1], [3.463, 0.036, 16.366], [9.812, 0.968, 14.296], [6.81, 4.715, 14.188], [1.363, 4.466, 15.967]]}, "structure_after_r2SCAN": {"cell_angstrom": [10.5, 10.5, 29.0], "elements": "O Si O O O Si Si Si Si O O Si O O O O Si O O O O O O Si O Si O O O O O Si O O O O Si O O Si O O Si O Si Si O O O Si Si Si Si O Si Si O Si O O O Si Si O O O O O O O O O O Hf O O O Hf Hf Hf O O O Hf O O O O Hf Hf Hf Hf O Hf Hf O O O O O Hf Hf O O O Hf Hf Hf O O O O O O O Hf O O O O O O O Hf O O Hf Hf Hf O O Hf O O O O Hf O O O O O O Hf Lu O O Yb O O O O Yb O Yb O Lu Lu O Lu Yb O O O", "tags": "10011101111111000001100011010111011110101011100001010001110100000111000122221112212121111111212211222121222122221112111221121212211122112211221211111111111111111111", "positions_angstrom": [[4.819, 4.957, 15.285], [4.524, 10.298, 5.765], [1.972, 4.996, 6.311], [3.794, 10.349, 10.117], [9.57, 4.544, 11.469], [8.509, 0.698, 13.61], [3.104, 3.962, 6.881], [8.555, 5.804, 11.229], [5.321, 9.849, 10.725], [0.803, 8.143, 10.473], [7.976, 6.794, 12.337], [1.097, 7.819, 12.051], [2.56, 6.834, 14.884], [7.589, 2.639, 9.99], [4.598, 0.019, 7.403], [3.506, 0.895, 5.102], [0.924, 6.164, 6.776], [7.426, 4.479, 6.158], [9.435, 8.549, 8.475], [2.072, 9.277, 19.966], [5.584, 8.94, 11.998], [1.912, 10.171, 6.707], [0.801, 6.593, 8.345], [9.848, 1.529, 6.109], [0.33, 8.755, 13.11], [5.41, 4.352, 13.833], [3.828, 8.836, 5.541], [6.238, 0.664, 10.765], [4.62, 3.964, 6.214], [5.767, 2.311, 16.31], [1.71, 4.845, 10.552], [10.34, 7.512, 9.328], [3.237, 8.404, 8.06], [4.082, 6.287, 10.189], [1.12, 3.67, 12.896], [0.511, 6.319, 12.42], [3.243, 7.875, 13.87], [7.57, 10.186, 7.358], [5.359, 0.289, 14.653], [2.565, 8.672, 6.585], [8.48, 1.212, 12.066], [9.697, 3.078, 6.516], [5.972, 1.779, 14.814], [2.98, 9.395, 14.323], [0.65, 4.763, 11.881], [2.15, 1.126, 5.985], [9.974, 0.565, 7.422], [9.91, 5.659, 6.392], [6.497, 2.114, 6.745], [3.02, 5.264, 9.757], [7.138, 0.727, 6.175], [7.754, 1.18, 10.649], [8.919, 4.444, 6.864], [8.658, 4.427, 8.482], [4.135, 9.626, 8.688], [7.35, 4.08, 9.373], [5.525, 8.956, 9.335], [10.678, 5.062, 16.565], [6.092, 4.233, 8.36], [2.685, 7.746, 12.316], [2.488, 2.455, 6.881], [8.942, 10.105, 8.24], [6.124, 3.7, 6.817], [1.508, 7.546, 6.102], [8.492, 1.073, 5.33], [7.16, 5.193, 10.552], [8.658, 0.235, 9.69], [9.24, 6.622, 10.028], [3.309, 4.565, 8.346], [6.03, 0.002, 5.229], [0.724, 1.404, 5.252], [4.736, 5.003, 12.545], [3.788, 2.744, 21.836], [5.538, 3.861, 22.117], [0.291, 5.271, 21.636], [5.531, 5.232, 23.586], [9.174, 6.524, 19.129], [7.185, 0.047, 19.562], [2.096, 8.098, 18.188], [7.29, 1.278, 23.227], [7.288, 0.022, 21.645], [9.711, 8.82, 15.805], [2.037, -0.018, 23.599], [5.576, 2.672, 18.278], [7.285, 7.995, 21.828], [3.881, 9.312, 18.193], [7.309, 7.397, 15.033], [9.013, 9.879, 20.091], [8.984, 7.952, 17.465], [3.76, 0.238, 19.599], [5.604, 8.088, 18.147], [0.418, 5.523, 19.593], [3.776, 5.272, 21.636], [7.326, 5.469, 19.408], [9.041, 3.86, 22.12], [9.034, 5.235, 23.587], [2.099, 6.62, 19.761], [5.462, 1.313, 19.804], [9.043, -0.018, 23.597], [5.538, -0.017, 23.6], [5.535, 9.113, 22.127], [3.811, 5.432, 19.516], [3.785, 0.02, 21.643], [7.144, 4.184, 17.83], [0.29, 2.745, 21.838], [3.781, 6.523, 23.221], [2.038, 3.862, 22.124], [0.368, -0.05, 19.525], [0.29, 0.023, 21.639], [0.284, 7.997, 21.831], [5.542, 2.425, 23.647], [2.03, 7.675, 23.651], [7.135, 6.726, 17.642], [10.596, 8.705, 18.439], [5.61, 9.264, 19.965], [3.789, 1.276, 23.227], [3.697, 4.171, 17.877], [7.42, 9.191, 18.039], [5.541, 6.572, 19.603], [2.041, 2.425, 23.654], [5.536, 7.673, 23.649], [2.039, 4.077, 19.981], [7.415, 1.609, 18.383], [7.283, 6.526, 23.216], [7.56, 1.668, 14.487], [7.281, 5.271, 21.632], [3.191, 5.518, 16.238], [9.036, 9.113, 22.123], [0.29, 1.274, 23.227], [5.285, 8.763, 16.221], [9.617, 3.752, 15.977], [6.084, 8.856, 14.43], [7.292, 2.746, 21.833], [9.031, 7.675, 23.648], [1.906, 1.324, 15.559], [5.51, 4.057, 19.914], [2.034, 9.113, 22.124], [3.783, 7.996, 21.837], [2.036, 1.25, 19.791], [0.273, 4.218, 18.046], [2.035, 5.233, 23.598], [9.039, 2.426, 23.654], [8.964, 4.076, 19.961], [0.284, 6.527, 23.221], [0.625, 2.712, 14.678], [5.158, 2.737, 13.794], [10.505, 1.433, 18.248], [7.392, 5.341, 15.894], [7.966, 9.649, 13.72], [4.815, 7.456, 13.742], [9.474, 6.185, 16.134], [1.176, 6.31, 17.35], [9.002, 2.911, 17.994], [3.804, 6.79, 17.721], [5.545, 6.692, 11.739], [3.802, 1.489, 17.905], [1.961, 2.648, 18.272], [0.894, 9.934, 14.982], [1.914, 9.362, 16.706], [9.099, 7.75, 14.06], [3.682, -0.013, 16.201], [10.01, 0.928, 14.162], [6.99, 4.627, 13.989], [1.528, 4.407, 15.785]]}, "run_times": ["melt and quench of 2 cells with the learned potential PET-MAD, 64 runs (164 atoms): 2,031 to 5,452 s each on 4 vCPUs (AMD EPYC, Intel Xeon).", "r²SCAN relaxation in VASP, 128 runs (164 atoms): 2,058 to 8,592 s each on 16 vCPUs (AMD EPYC, Intel Xeon).", "HSE06 single point in VASP, 4 runs (164 atoms): 1,301 to 2,022 s each on 16 vCPUs (AMD EPYC, Intel Xeon)."]}